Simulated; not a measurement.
{"formula": "Ba4OBr6", "space_group": "P6_3mc", "property": "lattice thermal conductivity", "of": {"temperature_K": 300}, "method": {"name": "the phonons' Boltzmann equation with three-phonon, four-phonon and isotope scattering, and wave-like tunnelling between branches, on forces from r²SCAN+rVV10", "program": "The DFT code, phono3py 4.13 and FourPhonon 1.3, with our own scripts for the force constants", "known_error": "In our test of r²SCAN near 300 K on 44 crystals that are bonded in three dimensions, it lay typically 13% above single crystals' measured values and 50% above polycrystals', and one in ten was off by a factor of 2."}, "notes": ["The crystal is taken as perfectly ordered, and any mixing of its elements on one kind of site, as in a solid solution, would usually lower the conductivity, and greatly if their masses differ widely.", "The conductivity is a mean over directions, for the perfect lattice as it is at 0 K, whether or not that survives to this temperature.", "The force constants were fitted to the forces in 64 randomly displaced supercells, with Born charges found by perturbation theory with r²SCAN.", "The strongest bonds set the cubic forces' share, which says little of a loosely held atom.", "The carriers' medians are weighted by the heat that each mode carries, and that of the free path needn't be the product of the other two. These medians follow whichever modes still carry the heat, so more scattering can raise them.", "Branches are counted from the lowest at each wavevector.", "The phonons' mesh has 343 wavevectors, and a listed mode's share of the heat is that of all its equivalent wavevectors together. The modes nearest Γ also stand for the longer waves that the mesh misses, so their shares, and those of the lowest frequencies, depend on the mesh.", "Tunnelling between branches is in the conductivity, and is left out of the shares of the heat and of the medians.", "An element's sites are numbered in the order in which the structure lists them.", "Wavevectors q are in the reciprocal axes of the conventional cell.", "The remaining notes are on the crystal's structure and ground state.", "The gap of a halide in r²SCAN+rVV10 is typically 25 to 35% too narrow, by our tests."], "structure": {"cell": {"a": 10.326, "c": 7.861}, "sites": [["Ba", "2b", "1/3", "2/3", 0], ["Ba", "6c", 0.1989, 0.8011, 0.4179], ["O", "2b", "1/3", "2/3", 0.3189], ["Br", "6c", 0.1413, 0.8587, 0.0228], ["Br", "6c", 0.4703, 0.5297, 0.7106]], "relaxed_in": "r²SCAN+rVV10", "starting_structure": "a calculated one from the Materials Project"}, "values": {"conductivity_W_per_m_K": 0.73, "conductivity_by_axis_W_per_m_K": {"a": 0.74, "b": 0.74, "c": 0.7}, "isotopically_pure_conductivity_W_per_m_K": 0.73, "conductivity_in_100_nm_grains_W_per_m_K": 0.6, "conductivity_by_axis_within_one_100_nm_grain_W_per_m_K": {"a": 0.61, "b": 0.61, "c": 0.57}, "frequency_below_which_heat_is_carried_in_100_nm_grains_cm-1": {"50%": 29, "90%": 110}, "percent_of_heat_by_the_lowest_three_branches_in_100_nm_grains": 59, "lattice_thermal_diffusivity_mm2_per_s": 0.59, "isochoric_heat_capacity_MJ_per_m3_K": 1.22, "heat_carriers": {"median_free_path_nm": 16, "median_speed_km_per_s": 1.4, "median_lifetime_ps": 9.9, "percent_of_heat_capacity_that_carries_half_the_heat": 0.72}, "frequency_below_which_heat_is_carried_cm-1": {"50%": 24, "90%": 100}, "percent_of_heat_by_frequency_cm-1": {"0 to 50": 78, "50 to 100": 12, "100 to 150": 4, "150 to 200": 0, "200 to 250": 0, "250 to 300": 0, "300 to 350": 5}, "percent_of_heat_by_branch": {"1": 23, "2": 19, "3": 25, "4": 3, "5": 2, "6": 2, "7 to 66": 25}, "modes_that_carry_the_most_heat": [{"branch": 3, "at": "q = (1/7, 0, 0)", "equivalent_wavevectors": 6, "frequency_cm-1": 17, "speed_km_per_s": 3.2, "lifetime_ps": 27, "percent_of_heat": 8.1}, {"branch": 3, "at": "q = (1/7, 0, 1/7)", "equivalent_wavevectors": 12, "frequency_cm-1": 24, "speed_km_per_s": 2.7, "lifetime_ps": 14, "percent_of_heat": 6.0}, {"branch": 1, "at": "q = (1/7, 0, 1/7)", "equivalent_wavevectors": 12, "frequency_cm-1": 12, "speed_km_per_s": 1.5, "lifetime_ps": 39, "percent_of_heat": 5.1}, {"branch": 1, "at": "q = (1/7, 0, 0)", "equivalent_wavevectors": 6, "frequency_cm-1": 8, "speed_km_per_s": 1.5, "lifetime_ps": 67, "percent_of_heat": 4.6}, {"branch": 3, "at": "q = (0, 0, 1/7)", "equivalent_wavevectors": 2, "frequency_cm-1": 17, "speed_km_per_s": 2.8, "lifetime_ps": 36, "percent_of_heat": 3.7}, {"branch": 2, "at": "q = (1/7, 0, 1/7)", "equivalent_wavevectors": 12, "frequency_cm-1": 13, "speed_km_per_s": 1.5, "lifetime_ps": 24, "percent_of_heat": 3.1}, {"branch": 2, "at": "q = (1/7, 0, 0)", "equivalent_wavevectors": 6, "frequency_cm-1": 9, "speed_km_per_s": 1.6, "lifetime_ps": 39, "percent_of_heat": 3.1}, {"branch": 1, "at": "q = (1/7, 1/7, 1/7)", "equivalent_wavevectors": 12, "frequency_cm-1": 17, "speed_km_per_s": 1.4, "lifetime_ps": 19, "percent_of_heat": 1.7}], "heat_capacity_weighted_anharmonic_linewidth_percent_of_frequency": 2.7, "cubic_forces_at_classical_thermal_displacements_percent_of_harmonic": 22, "four_phonon_percent_of_heat_carrying_phonons_scattering": 12, "tunnelling_percent_of_conductivity": 23}, "ground_state": {"method": "r²SCAN+rVV10", "program": "dft", "energy_above_hull_meV_per_atom": 0, "magnetic_order": "none"}, "notes_on_the_results": {"notes": ["The conductivity would be 14% higher without four-phonon scattering, and unchanged in the relaxation-time approximation.", "Our own correction for the longest sound waves, which phono3py's mesh samples poorly, gives 12% of the conductivity.", "The grains' walls are taken to scatter every phonon. The conductivity in grains includes 0.17 W/(m K) of tunnelling, which was calculated again with the walls' scattering added to the modes' widths. The values by axis within one grain include tunnelling.", "Tunnelling isn't calculated again for the mean values without four-phonon scattering and with one isotope of each element, but is held at 0.17 W/(m K).", "By the fitted force constants, the lowest optical mode at Γ is 40 cm⁻¹, moving the atoms mostly perpendicular to c, with 54% of its kinetic energy on Ba (45% on Ba1) and 46% on Br (27% on Br1 and 19% on Br2); and the lowest mode of the waves that double the cell, at M, is 24 cm⁻¹, moving the atoms mostly along c, with 53% of its kinetic energy on Ba (37% on Ba2 and 15% on Ba1) and 46% on Br (23% on Br1 and 23% on Br2). Under 40 cm⁻¹ the fit can be off by tens of cm⁻¹, and can hide a weak instability. A mode can be low because its atoms are heavy, so these shares needn't show which atom is held most loosely.", "A separate calculation of its harmonic spectrum, by frozen waves, found no imaginary mode at its own wavevectors."]}, "run_times": {"this_property": ["Drawing of randomly displaced supercells: 1 s on 4 vCPUs (AMD EPYC).", "r²SCAN+rVV10 single point, 68 runs: from 10 s (66 atoms, 2 k-points) to 43 s (110 atoms, 4 k-points) on 16 vCPUs (AMD EPYC), summing to 20 min.", "r²SCAN DFPT permittivity and Born charges with their ground state (22 atoms, 3×3×3 k-mesh, further k-points of its own for the field's response): 23 s on 16 vCPUs (AMD EPYC).", "phono3py and FourPhonon, phonon Boltzmann transport with three-phonon scattering and randomly sampled four-phonon processes, after a fit of force constants to given forces (22 atoms, 343 three-phonon q-points): 2.9 min on 16 vCPUs (Intel Xeon).", "Together these used 6.2 vCPU-hours."]}}